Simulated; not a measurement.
{"formula": "BaGa2Te2S2", "space_group": "Cccm", "property": "large polarons", "method": {"name": "r²SCAN+rVV10, by Fröhlich's model and Feynman's solution of it, from the band masses, the Born charges and the vibrations at Γ, with the response to a field in r²SCAN", "program": "dft", "known_error": "In our tests on six simple semiconductors and halides, the electrons' coupling lay within 20% of the value that follows from measurements in five (listed by Devreese, arXiv:cond-mat/0004497) and was half of it in CuCl (whose measured phonon we took from memory), and holes, edges of d or f bands and compounds of Pb, Bi or Po weren't tested."}, "notes": ["Spin–orbit coupling is left out. Where an edge is made of the levels of Te, other than s levels, it can change that carrier's mass severalfold, and the other values change with the mass.", "Masses are in electron masses, at the polar phonons' energy from each band edge, and α is the Fröhlich coupling. The model leaves out short-range forces, which can trap a carrier whatever its α.", "Here k is in the reciprocal vectors of the cell that is given.", "The remaining notes are on the crystal's structure and ground state.", "The gap in r²SCAN+rVV10 is typically 20 to 30% too narrow, by our tests."], "caution": "Some of these results are doubtful; see the notes after them.", "values": {"electron_frohlich_coupling": null, "electron_polaron_binding_meV": null, "electron_polaron_mass_m_e": null, "hole_frohlich_coupling": null, "hole_polaron_binding_meV": null, "hole_polaron_mass_m_e": null, "mean_longitudinal_polar_phonon_meV": null}, "structure": {"cell": {"a": 6.458, "b": 11.699, "c": 11.446}, "sites": [["Ba", "4a", 0, 0, 0.25], ["Ga", "8l", 0.0193, 0.2616, 0], ["Te", "8k", 0.25, 0.25, 0.3288], ["S", "8l", 0.2288, 0.1003, 0]], "relaxed_in": "r²SCAN+rVV10", "starting_structure": "a calculated one, made by putting other elements into a structure from the Materials Project or the Crystallography Open Database and relaxing it with the learned potential PET-OMat"}, "ground_state": {"method": "r²SCAN+rVV10", "program": "dft", "energy_above_hull_meV_per_atom": 49, "magnetic_order": "none"}, "notes_on_the_results": {"notes": ["A polar vibration is so soft that the coupling depends on small errors in the forces. The lowest polar one lies at 31 cm⁻¹, and its kinetic energy is 49% Te, 35% Ba and 11% Ga. Adding (2.5 meV)² to the square of each vibration's energy changes the coupling by more than our limit of 8%.", "ε∞ is 5.97 and ε₀ is 10.6, and 1/ε∞ − 1/ε₀, as a mean over directions, is 0.0734. The longitudinal polar modes that screen most lie between 8 and 43 meV. One mean stands for them only roughly. Of all this, only ε∞ counts as a value.", "Electrons, at the zone-boundary point k = (0, 1, 0): the conductivity mass is 0.40, and α uses ⟨√m⟩² = 0.42. Summed over the polar modes, α is 1.30, and with a mean phonon of 21 meV the length √(ħ/2mω) is 20.8 Å. The polaron is bound by 27.8 meV, and its mass is 0.51. None of these numbers for the electrons counts as a value, since they rest on that soft vibration.", "Holes, at Γ: the conductivity mass is 0.76, and α uses ⟨√m⟩² = 1.1. Summed over the polar modes, α is 2.13, and with a mean phonon of 21 meV the length √(ħ/2mω) is 12.9 Å. The polaron is bound by 46.3 meV, and its mass is 1.7. With the band's anisotropy, the coupling is taken to add to the polaron's mass as α = 3.61 would in a round band. By direction and band, the masses run from about 0.27 to 11 or more, so one mass stands for them only roughly. None of these numbers for the holes counts as a value, since they rest on that soft vibration."]}, "run_times": {"this_property": ["r²SCAN+rVV10 finite-difference Γ-point phonons with their ground state (14 atoms, 48 k-points): 2.1 min on 16 vCPUs (Intel Xeon).", "r²SCAN DFPT permittivity and Born charges with their ground state (14 atoms, 48 k-points, further k-points of its own for the field's response): 74 s on 16 vCPUs (AMD EPYC).", "r²SCAN+rVV10 single point with band energies, 2 runs (14 atoms, 24 k-points, bands at 56 k-points): 13 to 15 s each on 16 vCPUs (Intel Xeon).", "r²SCAN+rVV10 single point with band energies, 2 runs (14 atoms, 24 k-points, bands at 6 k-points): 15 to 17 s each on 4 vCPUs (Intel Xeon).", "Together these used 64 vCPU-minutes."]}}